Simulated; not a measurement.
{"property": "adsorption energy", "adsorbate": "GaMe3", "adsorbate_name": "trimethylgallium", "adsorbate_formula": "C3H9Ga", "surface": "Ru(0001), with a quarter layer of O in hcp hollows (2×2)", "series": ["Adsorption of compounds of Ga on Ru(0001), with a quarter layer of O in hcp hollows (2×2), changing the ligands", "Adsorption of the compounds MMe3 on Ru(0001), with a quarter layer of O in hcp hollows (2×2), changing the central atom M", "Adsorption of GaMe3 on metals with adsorbed O, changing the metal, with its usual cover of O", "Adsorption of GaMe3 on the metals, nitrides and oxides that meet in selective deposition, changing the surface", "Adsorption of GaMe3 on Ru(0001), changing how the surface is ended"], "definition": "The energy of the slab with one adsorbate, less those of the relaxed clean slab and the free adsorbate, so that a negative one means binding. It has no zero-point, thermal or spin–orbit term.", "method": "Plane-wave PAW DFT, with a dipole correction and Gaussian smearing of 0.2 eV, extrapolated to none. r²SCAN+rVV10 relaxed the slabs at a cutoff of 570 eV with a shifted 2×2 mesh, and their energies are single points with a shifted 3×3 mesh. rev-vdW-DF2 and vdW-DF2 each relaxed the lowest structure and its references again, with no search of its own (so a looser form may be lower in it) and with the slab scaled to its own lattice, at 510 eV (570 for vdW-DF2). The free adsorbate is in a box, at Γ with 0.01 eV of smearing, relaxed from a conformer that the learned potential OrbMol chose. The DFT code's cutoffs are the middle of a smooth edge, and its single points have its search for lower electronic states. The slab's runs have no spin.", "slab": "The slab was cut from the bulk crystal, with 4 atomic layers. The lowest 2 are held at the bulk's places. Its cell has 64 Ru and 4 O, and one adsorbate on one side, which is 0.99 per nm².", "search": "The learned potential PET-MAD with D3 and another learned potential proposed poses from 240 starts and 48 further moves. DFT took a few steps in 13 trials, and went on to relax 7. The search was for the whole molecule, and didn't look for its reactions, whose products may lie much lower. Starts were put in contact, so a barrier may lie between the gas and a structure here.", "known_errors": "This sort of face wasn't checked against measurements. On others r²SCAN+rVV10 mostly bound small adsorbates too strongly, with mean errors of 23% for atoms, radicals and CO on bare metals, 31% for other molecules there and 41% on bare conducting compounds. Against the RPA on its own structures, on Cu, Ru, Mo and TiN, r²SCAN+rVV10 bound molecules more strongly by 0.42 eV on average (44%, in 38 cases), and atoms and radicals by 0.45 eV (12%, in 17). rev-vdW-DF2 did so by 21% and 13%. In 70 random cases, two searches that were at least as thorough as this one differed by over 0.05 eV in five (by up to 1.2 eV, or about 50%), and in a sixth only one of them found a minimum with the molecule whole. So a lower structure is missed in a few per cent or more. In 25 cases, 1.3 to 2 times the area moved the energy by 0.02 eV on average (1%), and 0.19 at most. On ten metallic faces two more held layers moved CO's and O's energies by 0.06 eV on average (2%), and by 0.13 at most.", "adsorption_energy_eV": {"r²SCAN+rVV10": -1.27, "rev-vdW-DF2": -0.99, "vdW-DF2": -0.79}, "agreement": "The 3 functionals agree on the sign. They span 0.48 eV, or 38% of r²SCAN+rVV10's value.", "lower_product_from_another_start": {"about": "So in r²SCAN+rVV10 the whole adsorbate is at best metastable. The barrier to this wasn't calculated and may be high, and other products may lie lower.", "binding": "It is split into CH3Ga (bonded to the surface's Ru) and 2 × CH3 (bonded to the surface's Ru). Within the adsorbate 2 Ga–C bonds opened.", "energy_from_the_same_zero_eV": {"r²SCAN+rVV10": -2.36, "rev-vdW-DF2": -2.21, "vdW-DF2": -1.37}}, "log10_of_the_desorption_rate_per_s": {"about": "Only an estimate, which takes the binding energy for the barrier. Its prefactor of 1e16 per second is assumed, and could be off by two or three powers of ten. Each 0.1 eV of error in the energy is about another, and r²SCAN+rVV10 mostly binds too strongly, so the true rate is probably higher, and may lie outside the range. A reaction may come first.", "150 °C": {"r²SCAN+rVV10": 1, "range_over_the_functionals": [1, 7]}, "300 °C": {"r²SCAN+rVV10": 5, "range_over_the_functionals": [5, 9]}}, "in_r²SCAN+rVV10": {"geometry": {"about": "A bond here is a distance within 0.4 Å of the sum of two covalent radii, or 0.3 Å with H.", "binding": "1 of its H is bonded to 1 Ru of the surface; its Ga is bonded to 1 O of the surface.", "bonds_to_the_surface": {"adsorbate H (which had bonds to 1 C) to surface Ru": {"ang": [2.0], "bond_index_ICOBI": [0.07]}, "adsorbate Ga (which had bonds to 3 C) to surface O (which had bonds to 3 Ru)": {"ang": [2.12], "bond_index_ICOBI": [0.35]}}, "height_of_its_lowest_C_over_the_outermost_O_ang": 1.47, "its_most_changed_bonds_free_and_adsorbed_ang": {"Ga–C": [[1.96, 2.03], [1.96, 1.967], [1.96, 1.965]], "C–H": [[1.093, 1.127], [1.09, 1.094], [1.09, 1.093], [1.09, 1.093]]}, "angles_free_and_adsorbed_deg": {"at its bonded Ga": [[119.9, 120.0, 120.1], [116.0, 116.5, 124.8]]}, "largest_move_in_the_slab_but_for_H_ang": {"O": 0.06}, "shortest_distance_to_its_periodic_images_ang": 5.69}, "parts_of_the_energy_eV": {"straining_the_slab": 0.07, "straining_the_adsorbate": 0.26, "between_its_periodic_images_without_the_slab": 0.0, "joining_the_two_in_those_shapes": -1.6}, "rVV10's_term_within_the_whole_eV": -0.52, "bader_charges_e": {"net_on_the_adsorbate's_atoms": 0.08, "at_its_closest_bonds_before_and_after": {"adsorbate H (which had bonds to 1 C)": [-0.01, -0.06], "surface Ru": [-0.01, 0.06], "adsorbate Ga (which had bonds to 3 C)": [1.31, 1.39], "surface O (which had bonds to 3 Ru)": [-0.93, -1.05]}}, "dipole_of_the_free_adsorbate_debye": 0.0, "work_function_clean_and_covered_eV": [5.29, 5.1], "d_band_centre_of_the_clean_site_from_the_fermi_level_eV": {"Ru": -1.64}, "other_relaxed_structures": [{"binding": "1 of its H is bonded to 1 Ru of the surface; its Ga is bonded to 1 O of the surface; 1 of its C is bonded to 1 Ru of the surface.", "closest_bonds": ["adsorbate H (which had bonds to 1 C) to surface Ru, 1.93 Å", "adsorbate Ga (which had bonds to 3 C) to surface O (which had bonds to 3 Ru), 2.07 Å"], "energy_from_the_same_zero_eV": -1.18}, {"binding": "Its Ga is bonded to 3 Ru of the surface, in a hollow with no atom of the next layer beneath it.", "closest_bonds": ["adsorbate Ga (which had bonds to 3 C) to surface Ru (which had 1 O among its neighbours), 2.86 Å", "adsorbate Ga (which had bonds to 3 C) to surface Ru (which had 1 O among its neighbours), 2.94 Å"], "energy_from_the_same_zero_eV": -1.16}], "structure": {"about": "In Å, from the slab's nearest atom, with z along the outward normal.", "cell_ang": [[10.788, 0.0, 0.0], [-5.394, 9.343, 0.0], [0.0, 0.0, 28.0]], "adsorbate": ["Ga -2.06 -1.19 3.24", "C -0.43 -0.13 2.66", "H -0.05 -0.80 1.84", "H 0.41 -0.04 3.35", "H -0.74 0.87 2.35", "C -3.64 -0.15 3.78", "H -3.64 0.06 4.85", "H -4.55 -0.72 3.55", "H -3.68 0.80 3.25", "C -1.74 -3.07 3.72", "H -2.59 -3.69 3.41", "H -0.84 -3.46 3.24", "H -1.62 -3.20 4.80"], "nearest_atoms_of_the_slab": ["Ru 0.00 0.00 0.00", "O -2.65 -1.54 1.23", "O 0.01 3.12 1.18", "Ru -1.26 -2.40 0.03", "Ru 1.29 -2.39 0.04", "Ru -1.42 2.31 0.04", "O 2.71 -1.56 1.18", "Ru -2.70 0.10 0.03", "Ru 2.71 0.09 0.05", "Ru 1.45 2.30 0.06", "Ru 0.01 -4.58 0.05", "O -5.38 3.12 1.18", "Ru -3.95 2.29 0.05", "Ru -2.69 -4.66 -0.04", "Ru -5.38 0.00 -0.04", "Ru -4.11 -2.37 0.06"]}}, "as_the_other_functionals_relaxed_it": {"rev-vdW-DF2": {"lattice_longer_by_percent": 0.5, "bond_from_its_H_to_Ru_ang": 2.0}, "vdW-DF2": {"lattice_longer_by_percent": 3.6, "binding": "Its Ga is near enough to the surface's O for a long or partial bond.", "distance_from_its_Ga_to_O_ang": 2.3}}, "orbital_levels_from_the_vacuum_eV": {"about": "An empty level within 1.2 eV of the vacuum is left out.", "r²SCAN+rVV10": {"free_adsorbate": {"highest_filled": -6.41}}}, "runs_below": "They are those on the slab with its adsorbate, and any that ran out of memory. The references' had like inputs, and are left out with their warnings. The first steps were stopped after six on purpose, which the DFT code can call a failure.", "run_times": ["relaxations with a learned potential, and not DFT (81 atoms): 29 s on one shared H100.", "search for poses with the learned potential PET-MAD-S 1.6.0 and D3 (81 atoms): 680 s on 16 vCPUs (Intel Xeon).", "r²SCAN+rVV10 first steps from several poses in the DFT code, 4 runs (81 atoms): 595 to 1,062 s each on 8 vCPUs (AMD EPYC).", "r²SCAN+rVV10 relaxation, 7 runs (81 atoms): 103 to 549 s each on 8 vCPUs (AMD EPYC).", "r²SCAN+rVV10 single point, 4 runs (81 atoms): 280 to 536 s each on 8 vCPUs (AMD EPYC).", "rev-vdW-DF2 relaxation, 2 runs (81 atoms): 177 to 349 s each on 8 vCPUs (AMD EPYC).", "rev-vdW-DF2 single point, 2 runs (81 atoms): 95 to 132 s each on 8 vCPUs (AMD EPYC, Intel Xeon).", "vdW-DF2 relaxation, 2 runs (81 atoms): 222 to 417 s each on 8 vCPUs (AMD EPYC).", "vdW-DF2 single point, 2 runs (81 atoms): 101 to 116 s each on 8 vCPUs (AMD EPYC)."]}